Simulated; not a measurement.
{"formula": "Sr2MgUS5", "space_group": "Cmc2_1", "property": "relaxed structure and formation energy", "method": {"name": "r²SCAN", "program": "dft", "known_error": "On compounds of Pa to Cm in our tests, with or without rVV10, it missed over 50 measured formation enthalpies by 0.07 to 0.08 eV per atom and 147 volumes by 2.2% on average. Its competing phases and elements may have used any of our builds. Put on one zero, their energies agreed within 0.13 meV per atom in nine of ten, but about one magnetic run in fifty ended in another state."}, "notes": ["A learned potential took the relaxation's first steps, and DFT finished it. No distortion of lower symmetry was looked for, except any that an order of spins or orbitals brings, so the crystal may be unstable against one.", "The hull is built from a list of measured and predicted phases of these elements, in the same method. Most of those were relaxed by a learned potential and then loosely by DFT, which in a few left the potential's cell as it was.", "In our tests the cohesive energies of Th to Cm missed by up to 1 eV per atom.", "A label such as Sr1 counts that element's sites, in the structure's order.", "Our list of phases has no other structure of this formula, so none was compared.", "A partly filled 5f shell has several states in r²SCAN, and a calculation can end in one that is up to 0.1 eV per atom above the lowest, with another gap and another ranking of the magnetic orders.", "The moments on uranium are the spins alone, without the orbital moment, which opposes the spin and is usually as large or larger. The real moments on uranium, and their order, may be quite different, or they may vanish.", "Uranium has no stable isotope, so this crystal is radioactive.", "r²SCAN can choose the wrong magnetic order, or give one to a crystal that really has none."], "caution": "Some of these results are doubtful; see the notes after them.", "structure": {"cell": {"a": 4.113, "b": 16.982, "c": 12.635}, "sites": [["Sr", "4a", 0, 0.1034, 0], ["Sr", "4a", 0, 0.1278, 0.3855], ["Mg", "4a", 0, 0.4761, 0.2277], ["U", "4a", 0, 0.2129, 0.6747], ["S", "4a", 0, 0.0574, 0.6357], ["S", "4a", 0, 0.2815, 0.0308], ["S", "4a", 0, 0.3062, 0.3136], ["S", "4a", 0, 0.3703, 0.6866], ["S", "4a", 0, 0.4965, 0.9124]], "relaxed_in": "r²SCAN", "before_relaxation": {"source": "a calculated one from the Alexandria database", "space_group": "Cmc2_1", "cell": {"a": 4.095, "b": 16.981, "c": 12.749}, "sites": [["Sr", "4a", 0, 0.1015, 0], ["Sr", "4a", 0, 0.1284, 0.3794], ["Mg", "4a", 0, 0.4713, 0.225], ["U", "4a", 0, 0.2139, 0.668], ["S", "4a", 0, 0.0586, 0.6287], ["S", "4a", 0, 0.28, 0.0261], ["S", "4a", 0, 0.3062, 0.3051], ["S", "4a", 0, 0.3711, 0.6833], ["S", "4a", 0, 0.4967, 0.9077]]}}, "values": {"formation_energy_eV_per_atom": -2.055, "energy_above_hull_meV_per_atom": 40, "cohesive_energy_eV_per_atom": 4.89, "band_gap_eV": 0.43, "gap_is_direct": false, "least_direct_gap_eV": 0.65, "density_g_per_cm3": 4.5, "volume_Å3_per_atom": 24.51, "magnetic_order": "ferromagnetic", "kind_of_order_is_decided_in_this_method": true, "net_moment_μB_per_formula_unit": 2.0, "dimensions_of_bonding": 3, "is_polar": true, "nearest_neighbours_Å": {"Mg–S": 2.38, "U–S": 2.68, "Sr–S": 2.96}, "neighbours": {"Sr1 and Sr2": "8 S at 2.96 to 3.48 Å", "Mg": "5 S (4 at 2.38 to 2.66 and 1 at 3.08 Å) [distorted MgS₅ trigonal bipyramid]", "U": "6 S at 2.68 to 2.75 Å [US₆ octahedron, angles 82 to 98°]", "S1": "2 Mg at 2.43 Å (116° apart), 1 U at 2.69 Å and 2 Sr at 3.23 and 3.38 Å", "S2": "2 U at 2.75 Å (97° apart) and 3 Sr (1 at 3.05 and 2 at 3.16 Å)", "S3": "2 U at 2.72 Å (98° apart), 1 Mg at 3.08 Å and 3 Sr (1 at 3.16 and 2 at 3.48 Å)", "S4": "1 Mg at 2.66 Å, 1 U at 2.68 Å and 4 Sr (2 at 3.16 and 2 at 3.25 Å)", "S5": "1 Mg at 2.38 Å and 4 Sr (2 at 2.96 and 2 at 2.97 Å)"}, "shortest_distances_of_other_pairs_Å": {"Sr–Mg": 3.85, "Mg–U": 3.87, "Sr–U": 3.93}, "lowest_mixture_of_other_formulas": [{"formula": "Sr2US4", "space_group": "Pbam", "share_of_atoms": 0.778, "formation_energy_eV_per_atom": -2.214, "structure_is_from": "Alexandria"}, {"formula": "MgS", "space_group": "Fm-3m", "share_of_atoms": 0.222, "formation_energy_eV_per_atom": -1.677, "structure_is_from": "the Materials Project"}], "energy_above_that_mixture_meV_per_atom": 40}, "notes_on_the_results": {"notes": ["Through its 8 S, Sr1 shares faces with 3 Sr, edges with 3 Sr, 4 Mg and 3 U, and corners with 4 Sr and 3 U. Through its 8 S, Sr2 shares faces with 3 Sr and 1 U, edges with 3 Sr, 2 Mg and 2 U, and corners with 4 Sr, 3 Mg and 2 U. Through its 5 S, Mg shares edges with 6 Sr and 2 U, and corners with 3 Sr, 2 Mg (Mg–S–Mg 116°) and 1 U. Through its 6 S, U shares a face with 1 Sr, edges with 5 Sr, 2 Mg and 2 U, and corners with 5 Sr and 1 Mg.", "The formation energy is relative to fcc Sr (ferromagnetic in r²SCAN, unlike the real metal; the moments lower that metal by about 8 meV per Sr atom), hcp Mg, α-U and orthorhombic S₈.", "The gap depends on the magnetic order: on the k-points of the final runs in r²SCAN, an order with opposed spins at +9.0 meV per U has a gap about 0.6 eV wider than the given order's.", "The band gap is indirect, from Γ to the zone-boundary point k = (0.5, 0.5, 0). Both edges of the gap belong to the majority spin. The least direct gap within one spin lies at the zone-boundary point k = (0, 1, 0). r²SCAN puts the filled 5f levels of uranium too high and the empty ones too low, so the real gap may be much wider than r²SCAN's. Here k is in the reciprocal axes of the conventional cell.", "Its bands and formation energy have no values with spin–orbit coupling, since the further runs for that didn't find the crystal's gap again, even without the coupling. Those runs have no gap, with the coupling or without it."]}, "run_times": {"relaxation_and_ground_state": ["The learned potential PET-OMat, first guess at the structure, which DFT may not use (18 atoms): 7 s on 4 vCPUs (Intel Xeon).", "r²SCAN single point, 5 runs (18 atoms): from 24 s (24 k-points, spin-polarised, light settings) to 72 s (48 k-points, spin-polarised, light settings) on 4 vCPUs, summing to 3.4 min.", "r²SCAN single point, 9 runs (spin-polarised): from 25 s (36 atoms, 12 k-points, light settings) to 4.9 min (36 atoms, 72 k-points) on 16 vCPUs (Intel Xeon), summing to 11 min.", "r²SCAN relaxation (18 atoms, 120 k-points, spin-polarised, 10 steps): 6.0 min on 16 vCPUs (AMD EPYC).", "r²SCAN relaxation (36 atoms, 24 k-points, spin-polarised, 6 steps): 28 min on 32 vCPUs (Intel Xeon).", "r²SCAN relaxation, with its SCF unconverged (36 atoms, 24 k-points, spin-polarised): 4.6 min on 16 vCPUs (Intel Xeon).", "r²SCAN single point, 2 runs (36 atoms, 48 k-points, spin-polarised): 12 to 41 min each on 16 vCPUs.", "r²SCAN single point with band energies, 3 runs (18 atoms, spin-polarised): from 25 s (24 k-points, bands at 17 k-points) to 78 s (144 k-points, bands at 85 k-points) on 16 vCPUs (Intel Xeon), summing to 2.9 min.", "r²SCAN+SOC single point with band energies (18 atoms, 24 k-points, bands at 17 k-points): 71 s on 16 vCPUs (Intel Xeon).", "Together these used 36 vCPU-hours."]}}